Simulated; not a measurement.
{"formula": "MgS", "space_group": "R3m", "property": "point defect", "of": {"defect": "S vacancy", "site": ["S", "3a", 0, 0, 0.306]}, "method": {"name": "HSE06 supercell at one k-point, with the atoms held where r²SCAN left them after a search in PBEsol, and corrected for its size", "program": "VASP 6.6.1, with our DFT code for the band gap and the permittivities, and pydefect 0.10.1 for the correction", "known_error": "Seven anion vacancies' levels were 0.5 eV from measured ones on average."}, "notes": ["Only the nearest neighbours are listed, so longer bonds may be left out.", "The remaining notes are on the crystal's structure and ground state.", "The gap in r²SCAN is typically 20 to 30% too narrow, by our tests."], "caution": "Some of these results are doubtful; see the notes after them.", "values": {"host_band_gap_eV": 4.53, "stable_charges": [2, 0, -1], "further_charges_may_be_stable": true, "transition_levels": [{"charges": "+2/0", "above_valence_band_eV": 2.45, "below_conduction_band_eV": 2.08}, {"charges": "0/-1", "above_valence_band_eV": 4.47, "below_conduction_band_eV": 0.06}]}, "structure": {"cell": {"a": 4.019, "c": 29.198}, "sites": [["Mg", "3a", 0, 0, 0], ["Mg", "3a", 0, 0, 0.2217], ["Mg", "3a", 0, 0, 0.4442], ["S", "3a", 0, 0, 0.084], ["S", "3a", 0, 0, 0.306], ["S", "3a", 0, 0, 0.5282]], "relaxed_in": "r²SCAN", "starting_structure": "a calculated one from the Alexandria database"}, "ground_state": {"method": "r²SCAN", "program": "our DFT code", "energy_above_hull_meV_per_atom": 26, "magnetic_order": "none"}, "notes_on_the_results": {"notes": ["Charges from +2 to −2 were calculated, in a supercell of 48 atoms whose images lie 10.6 Å apart. There, at one mean-value k-point, away from Γ, VASP relaxed 16 defect structures with PBEsol, and then, with r²SCAN, the best at each charge that the defect held. A relaxation stops, often at its first step in the second functional, once it is predicted to gain under 4 meV more in the first or 8 meV in the second, and that gain is counted. One that runs out of steps may have up to 50 meV left. The size correction (after Kumagai and Oba) uses a static permittivity of 6.2 to 6.5 by axis. Of three sites it is on the one that is lowest at a charge of +2, by 0.01 and 0.30 eV in PBEsol. Its other charges were started only there, and on another site its levels may differ.", "VASP then ran HSE06 on four of the defect's structures and on the perfect cell, with the atoms held. Those are the states that were stable in r²SCAN or might become so, and the hybrid hasn't tested any other charge. The valence-band top is the perfect cell's highest level, moved by r²SCAN's step from its k-point to the true top, and the gap of 4.5 eV is HSE06's by our DFT code.", "As the Fermi level rises through the gap, the defect's charge goes from +2 to 0, then −1. (+2/0) lies 2.45 eV above the valence-band top and 2.08 eV below the conduction-band bottom. It takes more than one electron at once, but there the charge +1 lies 0.05 eV higher, so near that a negative U isn't shown. (0/−1) lies 4.47 eV above the valence-band top and 0.06 eV below the conduction-band bottom.", "Counting from the valence-band top, the study from r²SCAN's energies, in the same gap, has (+2/+1) at 2.42 eV; (+1/0) at 2.46 eV; (0/−1) at 4.48 eV.", "At a charge of +2, one Mg atom nearby moves 1.0 Å away from the site, and then has 4 S at 2.38 to 2.77 Å, while 3 other Mg atoms move 0.6 Å away from the site. At a charge of 0, its 4 nearest Mg (at first 2.46 Å away) move about 0.2 Å inwards. At a charge of −1, with one unpaired electron and 51% of the atoms' spin on four Mg, its 4 nearest Mg (at first 2.46 Å away) move about 0.3 Å inwards.", "The level (0/−1) lies so near the conduction-band bottom that the charge −1 may not be stable. HSE06 often makes so wide a gap too narrow, by a few tenths of an eV or, in the widest, by over 2 eV, so levels may lie further from one edge or both than is given, and one just inside the true gap may be missed.", "The remaining notes are on the crystal's structure and ground state.", "The crystal lies 26 meV per atom above another structure of this formula, a measured one (COD 9008672) in space group Fm-3m."]}, "run_times": {"this_property": ["Our DFT code, r²SCAN single point (6 atoms, 100 k-points): 4 s on 4 vCPUs (AMD EPYC).", "Our DFT code, HSE06 single point with band energies (6 atoms, 49 k-points, bands at 1 k-point): 17 s on 16 vCPUs (AMD EPYC).", "Our DFT code, r²SCAN single point with band energies (6 atoms, 147 k-points, bands at 4 k-points): 5 s on 4 vCPUs (AMD EPYC).", "Our DFT code, r²SCAN DFPT Γ-point phonons, permittivity and Born charges with their ground state (6 atoms, 100 k-points, further k-points of its own for the field's response): 11 s on 16 vCPUs (AMD EPYC).", "pydefect, finite-size charge corrections, 19 runs: 2 to 3 s each on 4 vCPUs (AMD EPYC), summing to 52 s.", "Its runs, timed or not, include those on the perfect crystal, and the semilocal search for the defect's structures."]}}